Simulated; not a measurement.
{"series": "Selective deposition: each precursor on bare TiC(100)", "what_changes": "the precursor", "about": "These values are gathered from the members' own records, and the series may have further members that aren't given here. A pair of members is compared in the methods that have both. The methods disagree on it if two put it in opposite orders, each by more than any stated margin, and it's otherwise too close to tell if one is within that margin. Signs are counted likewise. A percentage is null where the mean size is within the margin. Agreement between methods doesn't show that they're right.", "quantities": [{"quantity": "the whole molecule's adsorption energy, in eV", "methods_and_checks": ["Plane-wave PAW DFT on slabs in the DFT code. Learned potentials proposed the structures, r²SCAN+rVV10 converged them, and any other method is a single point on those. Energies have no zero-point terms. The fastest of the searched reactions is taken for each member, by transition-state theory at 250 °C and 10 Pa, so its sort can change along the series. No rate can exceed the gas's collisions with a site. A star marks what is bound to the surface, and an amorphous face is one small patch, whose sites may not be typical. A product can fall back until its by-product leaves, or until a further step uses it up, which is assumed to take a second. An H atom that splits off an arriving molecule on a metal is assumed not to return. This method's transition states missed our check against measurements: r²SCAN+rVV10 put 18 of 19, mostly of small molecules on silicon and metals, lower against the gas than experiments do, and was off by 0.38 eV on average (76% of their mean size, or 3.7 decades in a rate at 250 °C), and rev-vdW-DF2 by 0.30 eV (59%). A second check judged r²SCAN+rVV10's mean errors by pass marks that we fixed beforehand. Its measurements are mostly of small molecules, and its desorptions mostly of weakly bound ones, near 200 K. The 55 free-energy barriers to desorption from metals were 22% off, mostly too high, which passes, but is no better than guessing one value for all (rev-vdW-DF2 was 30% off, mostly too low, and misses). Without Au and Ag r²SCAN+rVV10's error is 32%, which would miss. The 31 on bare oxides and graphite were 18% off, which passes (rev-vdW-DF2 was 29% off, and misses). The 20 prefactors of desorption were 1.5 decades off, mostly too high, which only just passes, but is no better than guessing one value for all. The 16 free-energy barriers to a first reaction on metals were 26% off, mostly too low, which misses (rev-vdW-DF2 was 26% off, mostly too low, and misses). The 14 free-energy barriers to a layer's decomposition on metals were 51% off, mostly too high, which misses, and is no better than guessing one value for all (rev-vdW-DF2 was 50% off, and misses). The worst was four times too high, in a perfect layer that left its fragments no free site, and 3 more layers gave no value. The 10 chances that a precursor reacts at a collision were 4.2 decades off, too high in 8, which misses, and is no better than guessing one value for all (rev-vdW-DF2 was 4.0 decades off, too high in 8, and misses). About half of those references are our estimates from the dose that saturates a face, whereas the calculation is for its best site. The 12 chances that H₂ or CH₄ reacts at a collision with a metal were 1.6 decades off, too high in 12, which passes (rev-vdW-DF2 was 1.0 decades off, too high in 10, and passes). The 43 full layers' densities were 27% off, which misses. On metals the outcome was right for 42 of 43 molecules that react on heating, and 18 of 27 that leave whole, which misses. Another 5 of its slowest cases hadn't ended. No rate was checked for a precursor of Mo, Ru or Hf, on a native oxide, or for any precursor on a layer. These are calculated steps on ideal slabs, and no forecast of whether or where a film grows, even where the methods agree. A rule that we built on such steps called 22 of 50 published cases of selective deposition rightly (44%), where always saying “no selectivity” gets 25."], "members": [{"member": "Hf(NEtMe)₄ [tetrakis(ethylmethylamido)hafnium]", "note": "The bound molecule comes within 2.7 Å of its periodic image, so its energy includes that contact.", "r²SCAN+rVV10": -2.44, "rev-vdW-DF2": -2.11, "optB88-vdW": -2.39}, {"member": "Hf(NMe₂)₄ [tetrakis(dimethylamido)hafnium]", "r²SCAN+rVV10": -2.66, "rev-vdW-DF2": -2.31, "optB88-vdW": -2.54}, {"member": "HfCl₄ [hafnium tetrachloride]", "r²SCAN+rVV10": -2.83, "rev-vdW-DF2": -2.57, "optB88-vdW": -2.68}, {"member": "HfCp(NMe₂)₃ [(cyclopentadienyl)tris(dimethylamido)hafnium]", "r²SCAN+rVV10": -1.64, "rev-vdW-DF2": -1.36, "optB88-vdW": -1.61}, {"member": "Mo(CO)₆ [hexacarbonylmolybdenum]", "r²SCAN+rVV10": -1.52, "rev-vdW-DF2": -1.18, "optB88-vdW": -1.19}, {"member": "MoCl₅ [molybdenum pentachloride]", "r²SCAN+rVV10": -4.36, "rev-vdW-DF2": -4.02, "optB88-vdW": -4.14}, {"member": "MoF₆ [molybdenum hexafluoride]", "note": "One of its paths starts from a minimum at about -3.7 eV in r²SCAN+rVV10, which lies below the bound molecule but wasn't counted as whole. A molecule that settles there is held more firmly, and may face higher barriers, than is given.", "r²SCAN+rVV10": -2.95, "rev-vdW-DF2": -2.42, "optB88-vdW": -2.64}, {"member": "MoOCl₄ [tetrachlorooxomolybdenum]", "r²SCAN+rVV10": -3.86, "rev-vdW-DF2": -3.53, "optB88-vdW": -3.67}, {"member": "MoO₂Cl₂ [dichlorodioxomolybdenum]", "r²SCAN+rVV10": -3.62, "rev-vdW-DF2": -3.27, "optB88-vdW": -3.39}, {"member": "Ru(EtCp)₂ [bis(ethylcyclopentadienyl)ruthenium]", "r²SCAN+rVV10": -0.99, "rev-vdW-DF2": -0.85, "optB88-vdW": -1.05}, {"member": "Ru(dmbd)(CO)₃ [tricarbonyl(2,3-dimethylbutadiene)ruthenium]", "r²SCAN+rVV10": -2.12, "rev-vdW-DF2": -1.79, "optB88-vdW": -1.82}, {"member": "Ru(tmm)(CO)₃ [tricarbonyl(trimethylenemethane)ruthenium]", "note": "The search for poses also met a reacted state (Ru(tmm)(CO)₃ → RuC₇H₆O₂* + O*) at about -3.2 eV in r²SCAN+rVV10, below the bound molecule and every product on the surface that is given. No path to it is given, so the molecule may be held more firmly than these values and rates suggest.", "r²SCAN+rVV10": -1.77, "rev-vdW-DF2": -1.47, "optB88-vdW": -1.49}, {"member": "RuCp₂ [bis(cyclopentadienyl)ruthenium]", "r²SCAN+rVV10": -0.69, "rev-vdW-DF2": -0.58, "optB88-vdW": -0.7}, {"member": "RuO₄ [ruthenium tetroxide]", "r²SCAN+rVV10": -4.41, "rev-vdW-DF2": -3.92, "optB88-vdW": -4.13}], "agreement": {"margin": 0.03, "all methods": {"on_each_member's_sign": {"agree": 14, "disagree": 0}, "on_each_pair's_order": {"agree": 88, "disagree": 3}}, "rev-vdW-DF2 against r²SCAN+rVV10": {"on_each_member's_sign": {"agree": 14, "disagree": 0}, "on_each_pair's_order": {"agree": 89, "disagree": 2}, "mean_difference": 0.32, "mean_absolute_difference_as_percent_of_the_mean_size": 12.5, "mean_absolute_difference_in_changes_between_members_as_percent_of_their_mean_size": 8.4}, "optB88-vdW against r²SCAN+rVV10": {"on_each_member's_sign": {"agree": 14, "disagree": 0}, "on_each_pair's_order": {"agree": 88, "disagree": 2, "too_close_to_tell": 1}, "mean_difference": 0.173, "mean_absolute_difference_as_percent_of_the_mean_size": 7.1, "mean_absolute_difference_in_changes_between_members_as_percent_of_their_mean_size": 10.7}}}, {"quantity": "the energy of the fastest reaction's top, from the reactants, in eV", "methods_and_checks": ["Plane-wave PAW DFT on slabs in the DFT code. Learned potentials proposed the structures, r²SCAN+rVV10 converged them, and any other method is a single point on those. Energies have no zero-point terms. The fastest of the searched reactions is taken for each member, by transition-state theory at 250 °C and 10 Pa, so its sort can change along the series. No rate can exceed the gas's collisions with a site. A star marks what is bound to the surface, and an amorphous face is one small patch, whose sites may not be typical. A product can fall back until its by-product leaves, or until a further step uses it up, which is assumed to take a second. An H atom that splits off an arriving molecule on a metal is assumed not to return. This method's transition states missed our check against measurements: r²SCAN+rVV10 put 18 of 19, mostly of small molecules on silicon and metals, lower against the gas than experiments do, and was off by 0.38 eV on average (76% of their mean size, or 3.7 decades in a rate at 250 °C), and rev-vdW-DF2 by 0.30 eV (59%). A second check judged r²SCAN+rVV10's mean errors by pass marks that we fixed beforehand. Its measurements are mostly of small molecules, and its desorptions mostly of weakly bound ones, near 200 K. The 55 free-energy barriers to desorption from metals were 22% off, mostly too high, which passes, but is no better than guessing one value for all (rev-vdW-DF2 was 30% off, mostly too low, and misses). Without Au and Ag r²SCAN+rVV10's error is 32%, which would miss. The 31 on bare oxides and graphite were 18% off, which passes (rev-vdW-DF2 was 29% off, and misses). The 20 prefactors of desorption were 1.5 decades off, mostly too high, which only just passes, but is no better than guessing one value for all. The 16 free-energy barriers to a first reaction on metals were 26% off, mostly too low, which misses (rev-vdW-DF2 was 26% off, mostly too low, and misses). The 14 free-energy barriers to a layer's decomposition on metals were 51% off, mostly too high, which misses, and is no better than guessing one value for all (rev-vdW-DF2 was 50% off, and misses). The worst was four times too high, in a perfect layer that left its fragments no free site, and 3 more layers gave no value. The 10 chances that a precursor reacts at a collision were 4.2 decades off, too high in 8, which misses, and is no better than guessing one value for all (rev-vdW-DF2 was 4.0 decades off, too high in 8, and misses). About half of those references are our estimates from the dose that saturates a face, whereas the calculation is for its best site. The 12 chances that H₂ or CH₄ reacts at a collision with a metal were 1.6 decades off, too high in 12, which passes (rev-vdW-DF2 was 1.0 decades off, too high in 10, and passes). The 43 full layers' densities were 27% off, which misses. On metals the outcome was right for 42 of 43 molecules that react on heating, and 18 of 27 that leave whole, which misses. Another 5 of its slowest cases hadn't ended. No rate was checked for a precursor of Mo, Ru or Hf, on a native oxide, or for any precursor on a layer. These are calculated steps on ideal slabs, and no forecast of whether or where a film grows, even where the methods agree. A rule that we built on such steps called 22 of 50 published cases of selective deposition rightly (44%), where always saying “no selectivity” gets 25."], "members": [{"member": "Hf(NEtMe)₄ [tetrakis(ethylmethylamido)hafnium]", "note": "Hf(NEtMe)₄ → Hf(NEtMe)₃* + NEtMe*. One of its bonds parts where no saddle was located, so its saddle is that of another stage. The bound molecule comes within 2.7 Å of its periodic image, so its energy includes that contact.", "r²SCAN+rVV10": -1.42, "rev-vdW-DF2": -1.19, "optB88-vdW": -1.48}, {"member": "Hf(NMe₂)₄ [tetrakis(dimethylamido)hafnium]", "note": "Hf(NMe₂)₄ → Hf(NMe₂)₃* + NMe₂*. Another reaction is quicker, but mostly turns back (Hf(NMe₂)₄ → C₈H₂₃HfN₄* + H*, by C–H scission).", "r²SCAN+rVV10": -1.48, "rev-vdW-DF2": -1.27, "optB88-vdW": -1.47}, {"member": "HfCl₄ [hafnium tetrachloride]", "note": "HfCl₄ → HfCl₃* + Cl*.", "rev-vdW-DF2": -0.94}, {"member": "HfCp(NMe₂)₃ [(cyclopentadienyl)tris(dimethylamido)hafnium]", "note": "HfCp(NMe₂)₃ → Hf(C₅H₅)(NMe₂)₂* + NMe₂*. One of its bonds parts where no saddle was located, so its saddle is that of another stage. Its saddle is very loose, or another motion's.", "r²SCAN+rVV10": -1.2, "rev-vdW-DF2": -0.96, "optB88-vdW": -1.14}, {"member": "Mo(CO)₆ [hexacarbonylmolybdenum]", "note": "Mo(CO)₆ → Mo(CO)₅* + CO*. Its saddle is very loose, or another motion's.", "r²SCAN+rVV10": -0.87, "rev-vdW-DF2": -0.49, "optB88-vdW": -0.56}, {"member": "MoCl₅ [molybdenum pentachloride]", "note": "MoCl₅ → MoCl₄* + Cl*.", "r²SCAN+rVV10": -3.32, "rev-vdW-DF2": -3.01, "optB88-vdW": -3.16}, {"member": "MoF₆ [molybdenum hexafluoride]", "note": "MoF₆ → MoF₄* + F* + F*, in which further bonds part too. Another proposed path, which might be lower, came to nothing in DFT. One of its bonds parts where no saddle was located, so its saddle is that of another stage. Its saddle is very loose, or another motion's. Bonds other than its own changed too, and the energies include that. One of its paths starts from a minimum at about -3.7 eV in r²SCAN+rVV10, which lies below the bound molecule but wasn't counted as whole. A molecule that settles there is held more firmly, and may face higher barriers, than is given.", "r²SCAN+rVV10": -3.7, "rev-vdW-DF2": -2.93, "optB88-vdW": -3.26}, {"member": "MoOCl₄ [tetrachlorooxomolybdenum]", "note": "MoOCl₄ → MoOCl₃* + Cl*.", "r²SCAN+rVV10": -3.2, "rev-vdW-DF2": -2.91, "optB88-vdW": -3.06}, {"member": "MoO₂Cl₂ [dichlorodioxomolybdenum]", "note": "MoO₂Cl₂ → MoO₂Cl* + Cl*. Its saddle is very loose, or another motion's.", "r²SCAN+rVV10": -2.47, "rev-vdW-DF2": -2.19, "optB88-vdW": -2.34}, {"member": "Ru(EtCp)₂ [bis(ethylcyclopentadienyl)ruthenium]", "note": "Ru(EtCp)₂ → C₁₄H₁₇Ru* + H*, by C–H scission. Another path is quicker, but mostly turns back (Ru(EtCp)₂ → C₁₄H₁₇Ru* + H*, by C–H scission).", "r²SCAN+rVV10": 0.63, "rev-vdW-DF2": 0.74, "optB88-vdW": 0.64}, {"member": "Ru(dmbd)(CO)₃ [tricarbonyl(2,3-dimethylbutadiene)ruthenium]", "note": "Ru(dmbd)(CO)₃ → Ru(dmbd)(CO)₂* + CO*.", "r²SCAN+rVV10": -1.0, "rev-vdW-DF2": -0.8, "optB88-vdW": -0.9}, {"member": "Ru(tmm)(CO)₃ [tricarbonyl(trimethylenemethane)ruthenium]", "note": "Ru(tmm)(CO)₃ → Ru(tmm)(CO)₂* + CO*. Another path is quicker, but mostly turns back (Ru(tmm)(CO)₃ → Ru(tmm)(CO)₂* + CO*). The search for poses also met a reacted state (Ru(tmm)(CO)₃ → RuC₇H₆O₂* + O*) at about -3.2 eV in r²SCAN+rVV10, below the bound molecule and every product on the surface that is given. No path to it is given, so the molecule may be held more firmly than these values and rates suggest.", "rev-vdW-DF2": -0.47, "optB88-vdW": -0.46}, {"member": "RuCp₂ [bis(cyclopentadienyl)ruthenium]", "note": "RuCp₂ → C₁₀H₉Ru* + H*, by C–H scission.", "r²SCAN+rVV10": 0.29, "rev-vdW-DF2": 0.39, "optB88-vdW": 0.29}, {"member": "RuO₄ [ruthenium tetroxide]", "note": "RuO₄ → RuO₃* + O*. ", "r²SCAN+rVV10": -3.31, "rev-vdW-DF2": -2.85, "optB88-vdW": -3.04}]}, {"quantity": "the fastest reaction's barrier from the bound molecule, in eV", "methods_and_checks": ["Plane-wave PAW DFT on slabs in the DFT code. Learned potentials proposed the structures, r²SCAN+rVV10 converged them, and any other method is a single point on those. Energies have no zero-point terms. The fastest of the searched reactions is taken for each member, by transition-state theory at 250 °C and 10 Pa, so its sort can change along the series. No rate can exceed the gas's collisions with a site. A star marks what is bound to the surface, and an amorphous face is one small patch, whose sites may not be typical. A product can fall back until its by-product leaves, or until a further step uses it up, which is assumed to take a second. An H atom that splits off an arriving molecule on a metal is assumed not to return. This method's transition states missed our check against measurements: r²SCAN+rVV10 put 18 of 19, mostly of small molecules on silicon and metals, lower against the gas than experiments do, and was off by 0.38 eV on average (76% of their mean size, or 3.7 decades in a rate at 250 °C), and rev-vdW-DF2 by 0.30 eV (59%). A second check judged r²SCAN+rVV10's mean errors by pass marks that we fixed beforehand. Its measurements are mostly of small molecules, and its desorptions mostly of weakly bound ones, near 200 K. The 55 free-energy barriers to desorption from metals were 22% off, mostly too high, which passes, but is no better than guessing one value for all (rev-vdW-DF2 was 30% off, mostly too low, and misses). Without Au and Ag r²SCAN+rVV10's error is 32%, which would miss. The 31 on bare oxides and graphite were 18% off, which passes (rev-vdW-DF2 was 29% off, and misses). The 20 prefactors of desorption were 1.5 decades off, mostly too high, which only just passes, but is no better than guessing one value for all. The 16 free-energy barriers to a first reaction on metals were 26% off, mostly too low, which misses (rev-vdW-DF2 was 26% off, mostly too low, and misses). The 14 free-energy barriers to a layer's decomposition on metals were 51% off, mostly too high, which misses, and is no better than guessing one value for all (rev-vdW-DF2 was 50% off, and misses). The worst was four times too high, in a perfect layer that left its fragments no free site, and 3 more layers gave no value. The 10 chances that a precursor reacts at a collision were 4.2 decades off, too high in 8, which misses, and is no better than guessing one value for all (rev-vdW-DF2 was 4.0 decades off, too high in 8, and misses). About half of those references are our estimates from the dose that saturates a face, whereas the calculation is for its best site. The 12 chances that H₂ or CH₄ reacts at a collision with a metal were 1.6 decades off, too high in 12, which passes (rev-vdW-DF2 was 1.0 decades off, too high in 10, and passes). The 43 full layers' densities were 27% off, which misses. On metals the outcome was right for 42 of 43 molecules that react on heating, and 18 of 27 that leave whole, which misses. Another 5 of its slowest cases hadn't ended. No rate was checked for a precursor of Mo, Ru or Hf, on a native oxide, or for any precursor on a layer. These are calculated steps on ideal slabs, and no forecast of whether or where a film grows, even where the methods agree. A rule that we built on such steps called 22 of 50 published cases of selective deposition rightly (44%), where always saying “no selectivity” gets 25."], "members": [{"member": "Hf(NEtMe)₄ [tetrakis(ethylmethylamido)hafnium]", "note": "Hf(NEtMe)₄ → Hf(NEtMe)₃* + NEtMe*. One of its bonds parts where no saddle was located, so its saddle is that of another stage. The bound molecule comes within 2.7 Å of its periodic image, so its energy includes that contact.", "r²SCAN+rVV10": 1.02, "optB88-vdW": 0.91}, {"member": "Hf(NMe₂)₄ [tetrakis(dimethylamido)hafnium]", "note": "Hf(NMe₂)₄ → Hf(NMe₂)₃* + NMe₂*. Another reaction is quicker, but mostly turns back (Hf(NMe₂)₄ → C₈H₂₃HfN₄* + H*, by C–H scission).", "r²SCAN+rVV10": 1.18, "rev-vdW-DF2": 1.04, "optB88-vdW": 1.08}, {"member": "HfCl₄ [hafnium tetrachloride]", "note": "HfCl₄ → HfCl₃* + Cl*.", "r²SCAN+rVV10": 1.75, "rev-vdW-DF2": 1.62, "optB88-vdW": 1.6}, {"member": "HfCp(NMe₂)₃ [(cyclopentadienyl)tris(dimethylamido)hafnium]", "note": "HfCp(NMe₂)₃ → Hf(C₅H₅)(NMe₂)₂* + NMe₂*. One of its bonds parts where no saddle was located, so its saddle is that of another stage. Its saddle is very loose, or another motion's.", "r²SCAN+rVV10": 0.45, "rev-vdW-DF2": 0.39, "optB88-vdW": 0.47}, {"member": "Mo(CO)₆ [hexacarbonylmolybdenum]", "note": "Mo(CO)₆ → Mo(CO)₅* + CO*. Its saddle is very loose, or another motion's.", "r²SCAN+rVV10": 0.65, "rev-vdW-DF2": 0.69, "optB88-vdW": 0.63}, {"member": "MoCl₅ [molybdenum pentachloride]", "note": "MoCl₅ → MoCl₄* + Cl*.", "r²SCAN+rVV10": 1.05, "rev-vdW-DF2": 1.0, "optB88-vdW": 0.98}, {"member": "MoOCl₄ [tetrachlorooxomolybdenum]", "note": "MoOCl₄ → MoOCl₃* + Cl*.", "r²SCAN+rVV10": 0.66, "rev-vdW-DF2": 0.61, "optB88-vdW": 0.61}, {"member": "MoO₂Cl₂ [dichlorodioxomolybdenum]", "note": "MoO₂Cl₂ → MoO₂Cl* + Cl*. Its saddle is very loose, or another motion's.", "r²SCAN+rVV10": 1.15, "rev-vdW-DF2": 1.07, "optB88-vdW": 1.05}, {"member": "Ru(EtCp)₂ [bis(ethylcyclopentadienyl)ruthenium]", "note": "Ru(EtCp)₂ → C₁₄H₁₇Ru* + H*, by C–H scission. Another path is quicker, but mostly turns back (Ru(EtCp)₂ → C₁₄H₁₇Ru* + H*, by C–H scission).", "r²SCAN+rVV10": 1.62, "rev-vdW-DF2": 1.59, "optB88-vdW": 1.7}, {"member": "Ru(dmbd)(CO)₃ [tricarbonyl(2,3-dimethylbutadiene)ruthenium]", "note": "Ru(dmbd)(CO)₃ → Ru(dmbd)(CO)₂* + CO*.", "r²SCAN+rVV10": 1.12, "rev-vdW-DF2": 0.99}, {"member": "Ru(tmm)(CO)₃ [tricarbonyl(trimethylenemethane)ruthenium]", "note": "Ru(tmm)(CO)₃ → Ru(tmm)(CO)₂* + CO*. Another path is quicker, but mostly turns back (Ru(tmm)(CO)₃ → Ru(tmm)(CO)₂* + CO*). The search for poses also met a reacted state (Ru(tmm)(CO)₃ → RuC₇H₆O₂* + O*) at about -3.2 eV in r²SCAN+rVV10, below the bound molecule and every product on the surface that is given. No path to it is given, so the molecule may be held more firmly than these values and rates suggest.", "rev-vdW-DF2": 1.0, "optB88-vdW": 1.02}, {"member": "RuCp₂ [bis(cyclopentadienyl)ruthenium]", "note": "RuCp₂ → C₁₀H₉Ru* + H*, by C–H scission.", "r²SCAN+rVV10": 0.98, "rev-vdW-DF2": 0.97, "optB88-vdW": 0.99}, {"member": "RuO₄ [ruthenium tetroxide]", "note": "RuO₄ → RuO₃* + O*. ", "r²SCAN+rVV10": 1.1, "rev-vdW-DF2": 1.07}]}, {"quantity": "the fastest reaction's effective free-energy barrier G at 250 °C and 10 Pa, in eV, such that its rate for a site is (kT/h) exp(−G/kT)", "methods_and_checks": ["Plane-wave PAW DFT on slabs in the DFT code. Learned potentials proposed the structures, r²SCAN+rVV10 converged them, and any other method is a single point on those. Energies have no zero-point terms. The fastest of the searched reactions is taken for each member, by transition-state theory at 250 °C and 10 Pa, so its sort can change along the series. No rate can exceed the gas's collisions with a site. A star marks what is bound to the surface, and an amorphous face is one small patch, whose sites may not be typical. A product can fall back until its by-product leaves, or until a further step uses it up, which is assumed to take a second. An H atom that splits off an arriving molecule on a metal is assumed not to return. This method's transition states missed our check against measurements: r²SCAN+rVV10 put 18 of 19, mostly of small molecules on silicon and metals, lower against the gas than experiments do, and was off by 0.38 eV on average (76% of their mean size, or 3.7 decades in a rate at 250 °C), and rev-vdW-DF2 by 0.30 eV (59%). A second check judged r²SCAN+rVV10's mean errors by pass marks that we fixed beforehand. Its measurements are mostly of small molecules, and its desorptions mostly of weakly bound ones, near 200 K. The 55 free-energy barriers to desorption from metals were 22% off, mostly too high, which passes, but is no better than guessing one value for all (rev-vdW-DF2 was 30% off, mostly too low, and misses). Without Au and Ag r²SCAN+rVV10's error is 32%, which would miss. The 31 on bare oxides and graphite were 18% off, which passes (rev-vdW-DF2 was 29% off, and misses). The 20 prefactors of desorption were 1.5 decades off, mostly too high, which only just passes, but is no better than guessing one value for all. The 16 free-energy barriers to a first reaction on metals were 26% off, mostly too low, which misses (rev-vdW-DF2 was 26% off, mostly too low, and misses). The 14 free-energy barriers to a layer's decomposition on metals were 51% off, mostly too high, which misses, and is no better than guessing one value for all (rev-vdW-DF2 was 50% off, and misses). The worst was four times too high, in a perfect layer that left its fragments no free site, and 3 more layers gave no value. The 10 chances that a precursor reacts at a collision were 4.2 decades off, too high in 8, which misses, and is no better than guessing one value for all (rev-vdW-DF2 was 4.0 decades off, too high in 8, and misses). About half of those references are our estimates from the dose that saturates a face, whereas the calculation is for its best site. The 12 chances that H₂ or CH₄ reacts at a collision with a metal were 1.6 decades off, too high in 12, which passes (rev-vdW-DF2 was 1.0 decades off, too high in 10, and passes). The 43 full layers' densities were 27% off, which misses. On metals the outcome was right for 42 of 43 molecules that react on heating, and 18 of 27 that leave whole, which misses. Another 5 of its slowest cases hadn't ended. No rate was checked for a precursor of Mo, Ru or Hf, on a native oxide, or for any precursor on a layer. These are calculated steps on ideal slabs, and no forecast of whether or where a film grows, even where the methods agree. A rule that we built on such steps called 22 of 50 published cases of selective deposition rightly (44%), where always saying “no selectivity” gets 25."], "members": [{"member": "Hf(NEtMe)₄ [tetrakis(ethylmethylamido)hafnium]", "note": "Hf(NEtMe)₄ → Hf(NEtMe)₃* + NEtMe*. One of its bonds parts where no saddle was located, so its saddle is that of another stage. No value is given, since a reaction is crossed far faster than any lasts, so that the rate would rest on what happens next. The bound molecule comes within 2.7 Å of its periodic image, so its energy includes that contact."}, {"member": "Hf(NMe₂)₄ [tetrakis(dimethylamido)hafnium]", "note": "Hf(NMe₂)₄ → Hf(NMe₂)₃* + NMe₂*. Another reaction is quicker, but mostly turns back (Hf(NMe₂)₄ → C₈H₂₃HfN₄* + H*, by C–H scission). No value is given, since a reaction is crossed far faster than any lasts, so that the rate would rest on what happens next. Even unreacted, the molecule stays bound for over a second."}, {"member": "HfCl₄ [hafnium tetrachloride]", "note": "HfCl₄ → HfCl₃* + Cl*. No value is given, since a reaction is crossed far faster than any lasts, so that the rate would rest on what happens next. Even unreacted, the molecule stays bound for over a second."}, {"member": "HfCp(NMe₂)₃ [(cyclopentadienyl)tris(dimethylamido)hafnium]", "note": "HfCp(NMe₂)₃ → Hf(C₅H₅)(NMe₂)₂* + NMe₂*. One of its bonds parts where no saddle was located, so its saddle is that of another stage. Its saddle is very loose, or another motion's. No value is given, since a reaction is crossed far faster than any lasts, so that the rate would rest on what happens next."}, {"member": "Mo(CO)₆ [hexacarbonylmolybdenum]", "note": "Mo(CO)₆ → Mo(CO)₅* + CO*. Its saddle is very loose, or another motion's. No value is given, since a reaction is crossed far faster than any lasts, so that the rate would rest on what happens next."}, {"member": "MoCl₅ [molybdenum pentachloride]", "note": "MoCl₅ → MoCl₄* + Cl*. In r²SCAN+rVV10 that rate is 10^2.6 s⁻¹. Even unreacted, the molecule stays bound for over a second.", "r²SCAN+rVV10": 1.08, "optB88-vdW": 1.06}, {"member": "MoF₆ [molybdenum hexafluoride]", "note": "MoF₆ → MoF₄* + F* + F*, in which further bonds part too. Another proposed path, which might be lower, came to nothing in DFT. One of its bonds parts where no saddle was located, so its saddle is that of another stage. Its saddle is very loose, or another motion's. Bonds other than its own changed too, and the energies include that. In r²SCAN+rVV10 that rate is 10^4.2 s⁻¹. Even unreacted, the molecule stays bound for over a second. One of its paths starts from a minimum at about -3.7 eV in r²SCAN+rVV10, which lies below the bound molecule but wasn't counted as whole. A molecule that settles there is held more firmly, and may face higher barriers, than is given."}, {"member": "MoOCl₄ [tetrachlorooxomolybdenum]", "note": "MoOCl₄ → MoOCl₃* + Cl*. No value is given, since a reaction is crossed far faster than any lasts, so that the rate would rest on what happens next. Even unreacted, the molecule stays bound for over a second."}, {"member": "MoO₂Cl₂ [dichlorodioxomolybdenum]", "note": "MoO₂Cl₂ → MoO₂Cl* + Cl*. Its saddle is very loose, or another motion's. No value is given, since a reaction is crossed far faster than any lasts, so that the rate would rest on what happens next. Even unreacted, the molecule stays bound for over a second."}, {"member": "Ru(EtCp)₂ [bis(ethylcyclopentadienyl)ruthenium]", "note": "Ru(EtCp)₂ → C₁₄H₁₇Ru* + H*, by C–H scission. Another path is quicker, but mostly turns back (Ru(EtCp)₂ → C₁₄H₁₇Ru* + H*, by C–H scission). In r²SCAN+rVV10 that rate is 10^-7.0 s⁻¹.", "r²SCAN+rVV10": 2.08, "rev-vdW-DF2": 2.19, "optB88-vdW": 2.09}, {"member": "Ru(dmbd)(CO)₃ [tricarbonyl(2,3-dimethylbutadiene)ruthenium]", "note": "Ru(dmbd)(CO)₃ → Ru(dmbd)(CO)₂* + CO*. No value is given, since a reaction is crossed far faster than any lasts, so that the rate would rest on what happens next."}, {"member": "Ru(tmm)(CO)₃ [tricarbonyl(trimethylenemethane)ruthenium]", "note": "Ru(tmm)(CO)₃ → Ru(tmm)(CO)₂* + CO*. Another path is quicker, but mostly turns back (Ru(tmm)(CO)₃ → Ru(tmm)(CO)₂* + CO*). In r²SCAN+rVV10 that rate is 10^2.5 s⁻¹. The search for poses also met a reacted state (Ru(tmm)(CO)₃ → RuC₇H₆O₂* + O*) at about -3.2 eV in r²SCAN+rVV10, below the bound molecule and every product on the surface that is given. No path to it is given, so the molecule may be held more firmly than these values and rates suggest.", "rev-vdW-DF2": 1.27, "optB88-vdW": 1.27}, {"member": "RuCp₂ [bis(cyclopentadienyl)ruthenium]", "note": "RuCp₂ → C₁₀H₉Ru* + H*, by C–H scission. In r²SCAN+rVV10 that rate is 10^-2.0 s⁻¹.", "r²SCAN+rVV10": 1.56, "rev-vdW-DF2": 1.66, "optB88-vdW": 1.56}, {"member": "RuO₄ [ruthenium tetroxide]", "note": "RuO₄ → RuO₃* + O*. In r²SCAN+rVV10 that rate is 10^2.8 s⁻¹. Even unreacted, the molecule stays bound for over a second.", "r²SCAN+rVV10": 1.06, "rev-vdW-DF2": 1.03, "optB88-vdW": 1.05}]}]}